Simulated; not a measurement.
{"formula": "La5Ge3", "space_group": "P6_3/mcm", "property": "relaxed structure and ground state", "method": {"name": "r²SCAN", "program": "dft", "in_general": "The crystal is relaxed with density functional theory in a plane-wave PAW code, using r²SCAN, a meta-GGA functional, with spin. DFT starts from a learned potential's guess (PET-MAD or PET-OMat) where that lies near the starting structure, and from the starting structure too where the guess goes far. A few collinear magnetic orders are tried wherever a moment survives, and the relaxation keeps the starting symmetry unless such an order lowers it. All this is at 0 K, for perfectly ordered crystals, without zero-point energy, spin–orbit coupling, a Hubbard U or long-range dispersion forces."}, "structure": {"cell": {"a": 9.028, "c": 6.955}, "sites": [["La", "4d", "1/3", "2/3", 0], ["La", "6g", 0.2502, 0, 0.25], ["Ge", "6g", 0.6091, 0, 0.25]], "relaxed_in": "r²SCAN", "starting_structure": "a calculated one from the Materials Project", "before_relaxation": {"space_group": "P6_3/mcm", "cell": {"a": 9.016, "c": 6.963}, "sites": [["La", "4d", "1/3", "2/3", 0], ["La", "6g", 0.2494, 0, 0.25], ["Ge", "6g", 0.6082, 0, 0.25]]}}, "values": {"volume_Å3_per_atom": 30.68, "density_g_per_cm3": 6.17, "formation_energy_eV_per_atom": -0.813, "cohesive_energy_eV_per_atom": 4.72, "band_gap_eV": 0.0, "magnetic_order": "ferromagnetic", "net_spin_moment_μB_per_formula_unit": 1.38, "largest_atomic_spin_moment_μB": 0.15}, "notes_on_the_results": {"notes": ["Relaxed La₅Ge₃: space group P6_3/mcm, 16 atoms in the primitive cell, 30.68 Å³ per atom, 6.17 g/cm³", "Neighbours: La1 has 6 Ge at 3.28 Å and 8 La (2 at 3.48 and 6 at 3.86 Å). La2 has 5 Ge (2 at 3.10, 1 at 3.24 and 2 at 3.70 Å) and 6 La (4 at 3.86 and 2 at 3.91 Å). Ge has 9 La (7 at 3.10 to 3.28 and 2 at 3.70 Å). The shortest Ge–Ge distance is 4.00 Å.", "Formation energy: −0.813 eV per atom, from double hcp La (space group P6_3/mmc) and Ge (space group Fd-3m).", "Magnetism: undecided, since a rougher run with opposed spins, which are slight within the atomic spheres, ended near or below parallel spins and wasn't followed up. The results here are for the lowest of the other states, which is ferromagnetic, with a net moment of 1.38 μB per formula unit (μ₀M = 0.065 T). The moments within atomic spheres, whose radii are about 0.4 of each atom's shortest bond and so grow with it, are La1 0.15, La2 0.10 μB. DFT often gives a metal weak moments that the real one lacks, so these may not be real.", "No state is clearly lower than this one, of those found from 13 collinear starts. On the structure relaxed from parallel spins, rougher runs with fewer k-points give the states these energies in meV per La: parallel, 0; no moments, +6.3. With each relaxed and with the full k-points, the best other state lies 5.1 meV per La higher. One rougher run, whose opposed spins are slight within the atomic spheres, ended 3.2 meV per La above parallel spins, and isn't counted among the other states. So their lead may be smaller, and none is counted.", "Band gap (r²SCAN): none, so it is a metal. The density of states at the Fermi level, averaged over about 0.1 eV, is 0.68 per eV per atom. Its spin polarisation is 27%, in favour of the majority spin."]}, "run_times": {"this_calculation": ["r²SCAN single point, 14 runs: from 26 s (16 atoms, 80 k-points, spin-polarised, light settings) to 2.6 min (32 atoms, 40 k-points, spin-polarised, light settings) on 4 vCPUs, summing to 20 min.", "r²SCAN single point, 3 runs (spin-polarised): from 20 s to 2.2 min (both of those: 32 atoms, 48 k-points, light settings) on 16 vCPUs, summing to 4.2 min.", "r²SCAN relaxation (16 atoms, 150 k-points, spin-polarised, 5 steps): 2.5 min on 16 vCPUs (AMD EPYC).", "r²SCAN relaxation (16 atoms, 96 k-points, 5 steps): 34 s on 4 vCPUs (AMD EPYC 9R45).", "r²SCAN single point with band energies (16 atoms, 252 k-points, bands at 68 k-points, spin-polarised): 3.4 min on 4 vCPUs (Intel Xeon 6975P-C).", "Together these used 3.4 vCPU-hours."]}}